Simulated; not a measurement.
{"formula": "Pt2ZrGa", "space_group": "Cmcm", "property": "dilute substitutional solute", "of": {"solute": "Si"}, "method": {"name": "r²SCAN supercell, relaxed in a fixed cell and corrected for its strain", "program": "dft", "known_error": "In pure non-magnetic metals, plain r²SCAN missed 22 measured heats of solution by 0.13 eV on average and up to 0.5, 32 changes of volume by 0.6 Å³ and up to 3.8, with transition metals' the worst, and 18 bindings with a vacancy by 0.07 eV and up to 0.2, and all three heats at saturation were 0.3 to 0.7 eV too high; no compound was checked."}, "notes": ["One atom of Si took the place of one of Ga or Pt or Zr in a supercell of 48 atoms that repeats every 10.3 Å, and the atoms were relaxed in the fixed cell. Each of three unlike sites was calculated.", "The values leave out spin–orbit coupling."], "caution": "Some of these results are doubtful; see the notes after them.", "structure": {"cell": {"a": 3.653, "b": 10.254, "c": 7.146}, "sites": [["Pt", "8f", 0, 0.1296, 0.0492], ["Zr", "4c", 0, 0.4543, 0.25], ["Ga", "4c", 0, 0.7358, 0.25]], "relaxed_in": "r²SCAN", "starting_structure": "a calculated one from the Alexandria database"}, "values": {"replaces": "Ga", "heat_of_solution_from_its_element_eV": -1.02, "chemical_potential_of_the_replaced_atom_for_that_heat_from_its_element_eV": -0.72, "heat_of_solution_at_saturation_eV": 0.04, "change_of_volume_Å3_per_solute_atom": -2.2}, "ground_state": {"method": "r²SCAN", "program": "dft", "energy_above_hull_meV_per_atom": 34, "magnetic_order": "none"}, "notes_on_the_results": {"notes": ["Its heat of solution on Ga is −1.02 eV, counted from Si (space group Fd-3m), so dissolving it gives off heat. That is for the growth of the host that favours the solute most, with a chemical potential, counted from the element at 0 K, of −0.72 eV for Ga, in equilibrium with solid ZrPt₃ from the Materials Project and solid ZrPtGa from the Materials Project. The heat would be 0.81 eV on Pt and 1.22 eV on Zr, in the growth that favours each. So those differences needn't be site preferences. The Si prefers the site of Ga to that of Pt by 1.83 eV where the host is grown poorest in Ga or Zr, and the site of Ga to that of Pt by 1.54 eV where it is poorest in Pt. At saturation the heat on Ga is 0.04 eV, with chemical potentials, counted from the elements at 0 K, of −0.90 eV for Si and −0.57 eV for Ga, in equilibrium with solid ZrPtSi from the Materials Project and solid ZrPt₅Si (structure by analogy). That heat depends on how stable solid ZrPt₅Si really is, for which only a predicted structure was used. The higher the heat at saturation, the less dissolves.", "With the Si on Ga, relaxing moves the nearest atoms: 6 Pt by 0.08 Å inwards; 3 Zr by under 0.01 Å. The Si stays on the site, and as nearest neighbours has 6 Pt at 2.48 Å and 3 Zr at 2.89 Å. By the cell's stress and the host's bulk modulus, each atom of Si would shrink the crystal by 2.2 Å³, or 13% of a mean atom's volume. This state has no moments, and no run started with one on the solute.", "On Pt the Si would change the volume by +0.3 Å³, and has 2 Pt at 2.38 to 2.57 Å, 3 Ga at 2.62 to 2.72 Å and 4 Zr at 2.82 to 2.86 Å. On Zr it would change the volume by −2.1 Å³, ends 0.80 Å off the site, and has 5 Pt at 2.45 to 2.83 Å and 1 Ga at 2.62 Å.", "No site between the atoms was calculated. Each cell was relaxed again after the Si had been pushed 0.3 Å off its place, so that no symmetry could hold it. That lowered the cell's energy by 0.16 eV for the lone Si on Zr, and the results above are for that form. A lower form may still have been missed. Zero-point motion and the entropy of vibrations are left out.", "The remaining notes are on the crystal's structure and ground state.", "The crystal lies 34 meV per atom above another structure of this formula, one from our own calculations in space group P6_3/mmc."]}, "run_times": {"this_property": ["Choice of a supercell: 3 s on 16 vCPUs (Intel Xeon).", "r²SCAN single point, 11 runs: from 10 s (8 atoms, 1,152 k-points) to 6.7 min (48 atoms, 192 k-points) on 16 vCPUs, summing to 20 min.", "r²SCAN relaxation in a fixed cell, 10 runs (48 atoms, 3×3×3 k-mesh): from 36 s (4 steps) to 2.5 min (5 steps) on 16 vCPUs, summing to 13 min.", "Together these used 8.8 vCPU-hours.", "Its runs, timed or not, include those on the perfect crystal, but not any shared ones behind its elements' energies and its competing phases."]}}